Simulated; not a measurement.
{"formula": "Ce7Ni3", "space_group": "P6_3mc", "property": "electric field gradients and quadrupole couplings", "method": {"name": "r²SCAN", "program": "our DFT code", "known_error": "In our tests on 74 crystals, none a known magnet or with a U, 83 quadrupole couplings lay typically 10% from the measured ones, but small ones can be far off, and in four salts with nearly degenerate d orbitals Fe's Mössbauer splittings were mostly 1.6 to 3 times too large."}, "notes": ["The gradients are for atoms at rest. Vzz is the tensor's principal value of largest size. A coupling is the size of eQVzz/h, for the isotope's tabulated quadrupole moment Q (Stone, IAEA, INDC(NDS)-0833, 2021). A site's number counts its element's sites in the structure's order.", "Spin–orbit coupling is left out, which can move the gradients at and beside Ce. In our tests it moved some heavy elements' by next to nothing, and Bi's in Bi₂Se₃ by over half.", "The gradient at Ni is less sure than the known error says. In our repeats of gradients over 0.3 × 10²¹ V/m² that passed our other checks, our DFT code's and VASP's sizes differed by over a quarter at 17 of 48 sites of Ni and 12 of 44 of Ir, against 4% of all others.", "The gradients are those of the magnetic state, whose order, uneven filling of the orbitals or slight distortion can give a site a gradient or an asymmetry that the structure's symmetry forbids. Where it makes a site's atoms differ, the largest is given. An NQR line leaves out the hyperfine field of that order, which would split it.", "The remaining notes are on the crystal's structure and ground state.", "r²SCAN leaves the 4f electron of trivalent Ce at the Fermi level, which can make an insulator a metal. A partly filled 4f shell has several states in r²SCAN, and a calculation can end in one that is up to 0.1 eV per atom above the lowest.", "r²SCAN can give a metal moments that are too large, or that the real one lacks, and can choose the wrong order."], "caution": "Some of these results are doubtful; see the notes after them.", "structure": {"cell": {"a": 9.637, "c": 6.132}, "sites": [["Ce", "2b", "1/3", "2/3", 0], ["Ce", "6c", 0.1268, 0.8732, 0.2071], ["Ce", "6c", 0.4585, 0.5415, 0.4916], ["Ni", "6c", 0.1863, 0.8137, 0.7433]], "relaxed_in": "r²SCAN", "starting_structure": "a measured one from the Crystallography Open Database"}, "values": {"sites": {"Ce1": {"Vzz_1e21_V_per_m2": null}, "Ce2": {"Vzz_1e21_V_per_m2": null}, "Ce3": {"Vzz_1e21_V_per_m2": null}, "Ni": {"Vzz_1e21_V_per_m2": 6.3, "asymmetry": 0.78, "Vzz_axis": "at 47° to its shortest bond (to Ce)", "isotope": "61Ni", "quadrupole_coupling_size_MHz": 24.7, "highest_NQR_line_MHz": 13.5}}}, "ground_state": {"method": "r²SCAN", "program": "our DFT code", "energy_above_hull_meV_per_atom": 96, "magnetic_order": "antiferromagnetic", "kind_of_order_is_decided_in_this_method": false}, "notes_on_the_results": {"notes": ["In 10²¹ V/m², Vzz comes out as −2.2 (asymmetry 0.00) at Ce1, +7.98 (asymmetry 0.58) at Ce2 and −6.56 (asymmetry 0.95) at Ce3. That isn't given as a value, since the f shell may be partly filled, and this calculation can't be relied on for which of its orbitals are filled.", "At Ni, a coarser mesh of k-points changes the gradient by 11%.", "By Löwdin's projections, Ni's d orbitals hold 8.80 electrons, and dxy + dx²−y² − (dxz + dyz)/2 − dz² is +0.03, with z along the axis of Vzz. These counts move charge from anions to cations, so they compare only between sites with like neighbours, and to about 0.03 electron. A positive imbalance makes Vzz more positive, but uneven p orbitals, which aren't counted, often outweigh it.", "Where the asymmetry is near 1, Vzz's sign and axis say little.", "The remaining notes are on the crystal's structure and ground state.", "Its volume ends 9% smaller than in the measured structure from which it began, which is beyond the usual error.", "The magnetic order is undecided, since the lowest states are too close to rank with confidence."]}, "run_times": {"this_property": ["Our DFT code, r²SCAN single point with electric field gradients, with its SCF unconverged (20 atoms, 539 k-points, spin-polarised): 17 min on 16 vCPUs (AMD EPYC).", "Our DFT code, r²SCAN single point with electric field gradients (20 atoms, 539 k-points, spin-polarised): 25 min on 32 vCPUs (AMD EPYC).", "Our DFT code, r²SCAN single point with electric field gradients (20 atoms, 200 k-points, spin-polarised): 18 min on 16 vCPUs (AMD EPYC).", "Our DFT code, r²SCAN single point (20 atoms, 200 k-points, spin-polarised): 24 min on 16 vCPUs (AMD EPYC).", "Together these used 29 vCPU-hours."]}}